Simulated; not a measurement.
{"formula": "Ti2RuIr", "space_group": "P4/mmm", "property": "Mössbauer parameters", "of": {"nucleus": "99Ru"}, "method": {"name": "r²SCAN", "program": "dft", "known_error": "In our tests its isomer shifts missed 11 measured ones by 0.06 mm/s on average, of a range of 1.9."}, "notes": ["The parameters are for atoms at rest. Velocities are for the γ ray of 89.4 keV. The coupling is eQVzz, for the excited level's tabulated quadrupole moment Q of +231 mb (Stone, IAEA, INDC(NDS)-0833, 2021).", "The isomer shift is against Ru metal, from the density at the nucleus by a straight line that is fitted to the measured shifts of 11 sites. Four of those are complex ions, which we calculated in salts of our own choice. We haven't compared this nucleus's calculated couplings with measured ones.", "Spin–orbit coupling is left out, which can move the gradients at and beside Ir. In our tests it moved some heavy elements' by next to nothing, and Bi's in Bi₂Se₃ by over half."], "caution": "The crystal's structure or ground state is in some doubt; see the notes after the results.", "structure": {"cell": {"a": 3.107, "c": 6.065}, "sites": [["Ti", "2g", 0, 0, 0.2471], ["Ru", "1c", 0.5, 0.5, 0], ["Ir", "1d", 0.5, 0.5, 0.5]], "relaxed_in": "r²SCAN", "starting_structure": "a calculated one from the Alexandria database"}, "values": {"sites": {"Ru": {"isomer_shift_mm_per_s": 0.0, "quadrupole_coupling_mm_per_s": 0.04, "Vzz_1e21_V_per_m2": 0.56, "asymmetry": 0, "Vzz_axis": "along c"}}}, "ground_state": {"method": "r²SCAN", "program": "dft", "energy_above_hull_meV_per_atom": 42, "magnetic_order": "none"}, "notes_on_the_results": {"notes": ["By Löwdin's projections, Ru's d orbitals hold 7.42 electrons, and dxy + dx²−y² − (dxz + dyz)/2 − dz² is +0.02, with z along the axis of Vzz. These counts move charge from anions to cations, so they compare only between sites with like neighbours, and to about 0.03 electron. A positive imbalance makes Vzz more positive, but uneven p orbitals, which aren't counted, often outweigh it.", "The remaining notes are on the crystal's structure and ground state.", "Another structure of this formula, one from the Materials Project in space group Fm-3m, lies 7 meV per atom below the crystal."]}, "run_times": {"this_property": ["r²SCAN single point with electric field gradients (4 atoms, 16,848 k-points): 30 s on 16 vCPUs (Intel Xeon).", "r²SCAN single point with electric field gradients (4 atoms, 6,498 k-points): 21 s on 4 vCPUs (AMD EPYC).", "r²SCAN single point (4 atoms, 3,584 k-points): 18 s on 4 vCPUs (AMD EPYC).", "Together these used 11 vCPU-minutes."]}}